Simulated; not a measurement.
{"formula": "C11H10Cu2I2N2S", "space_group": "P-1", "property": "point defect", "of": {"defect": "C vacancy", "site_is_one_of": [["C", "2i", 0.0155, 0.715, 0.5991], ["C", "2i", 0.0283, 0.2005, 0.0805], ["C", "2i", 0.0704, 0.9719, 0.2251], ["C", "2i", 0.0872, 0.541, 0.3181], ["C", "2i", 0.092, 0.4769, 0.7199], ["C", "2i", 0.1064, 0.0512, 0.8212], ["C", "2i", 0.1275, 0.9344, 0.8945], ["C", "2i", 0.1994, 0.7423, 0.6319], ["C", "2i", 0.2212, 0.1073, 0.1936], ["C", "2i", 0.239, 0.6212, 0.6943], ["C", "2i", 0.4156, 0.1348, 0.2383]]}, "method": {"name": "r²SCAN+rVV10 supercell at one k-point, searched from several starting structures in PBEsol, corrected for its size, and set against HSE06's band edges", "program": "VASP 6.6.1, with our DFT code for the band edges and the permittivity, and pydefect 0.10.1 for the correction"}, "notes": ["Only the nearest neighbours are listed, so longer bonds may be left out.", "The remaining notes are on the crystal's structure and ground state.", "r²SCAN binds monovalent Cu in halides too weakly against divalent Cu and the metal, by 0.3 to 0.5 eV for each Cu atom in our tests against measurement. So it makes the real CuCl, CuBr and CuI unstable, and halides with less Cu too stable.", "r²SCAN+rVV10 puts Cu's and Ag's filled d levels too high, so such a compound's gap is typically 0.6 to 1.1 eV too narrow, and can close."], "caution": "Some of these results are doubtful; see the notes after them.", "structure": {"cell": {"a": 7.62, "b": 8.358, "c": 11.757, "alpha": 93.45, "beta": 91.34, "gamma": 109.84}, "sites": [["N", "2i", 0.1274, 0.4238, 0.3769], ["N", "2i", 0.2003, 0.22, 0.1219], ["H", "2i", 0.0173, 0.297, 0.0259], ["H", "2i", 0.0209, 0.1927, 0.4487], ["H", "2i", 0.0929, 0.888, 0.2863], ["H", "2i", 0.1167, 0.3822, 0.7706], ["H", "2i", 0.2057, 0.6509, 0.2997], ["H", "2i", 0.2273, 0.1561, 0.7989], ["H", "2i", 0.2631, 0.9471, 0.9321], ["H", "2i", 0.3068, 0.856, 0.6078], ["H", "2i", 0.4131, 0.0735, 0.3179], ["H", "2i", 0.4937, 0.0875, 0.1757], ["Cu", "2i", 0.3916, 0.4476, 0.4122], ["Cu", "2i", 0.4302, 0.4095, 0.0804], ["C", "2i", 0.0155, 0.715, 0.5991], ["C", "2i", 0.0283, 0.2005, 0.0805], ["C", "2i", 0.0704, 0.9719, 0.2251], ["C", "2i", 0.0872, 0.541, 0.3181], ["C", "2i", 0.092, 0.4769, 0.7199], ["C", "2i", 0.1064, 0.0512, 0.8212], ["C", "2i", 0.1275, 0.9344, 0.8945], ["C", "2i", 0.1994, 0.7423, 0.6319], ["C", "2i", 0.2212, 0.1073, 0.1936], ["C", "2i", 0.239, 0.6212, 0.6943], ["C", "2i", 0.4156, 0.1348, 0.2383], ["S", "2i", 0.4671, 0.6352, 0.7374], ["I", "2i", 0.3738, 0.6939, 0.0658], ["I", "2i", 0.3974, 0.2275, 0.563]], "relaxed_in": "r²SCAN+rVV10", "starting_structure": "a measured one from the Crystallography Open Database"}, "values": {"stable_charges": null, "transition_levels": null, "formation_energy_with_fermi_level_at_valence_band_top_eV": null, "formation_energy_with_fermi_level_in_mid_gap_eV": null}, "ground_state": {"method": "r²SCAN+rVV10", "program": "our DFT code", "energy_above_hull_meV_per_atom": 224, "magnetic_order": "none"}, "notes_on_the_results": {"notes": ["Charges from +2 to −2 were calculated, in a supercell of 112 atoms whose images lie 9.2 Å apart. There, at one mean-value k-point, away from Γ, VASP relaxed 16 defect structures with PBEsol, and then, with r²SCAN+rVV10, the best at each charge that the defect held. A relaxation stops, often at its first step in the second functional, once it is predicted to gain under 4 meV more in the first or 8 meV in the second, and that gain is counted. One that runs out of steps may have up to 50 meV left. The size correction (after Kumagai and Oba) uses a static permittivity of 3.7 to 5.1 by axis. Of the eleven sites that C has, only three were calculated.", "The band edges are HSE06's, by our DFT code, 2.8 eV apart. Aligned by the mean electrostatic potential, HSE06's valence-band top lies 0.69 eV below r²SCAN+rVV10's, and its conduction-band bottom 0.33 eV above r²SCAN+rVV10's, whose gap is 1.76 eV with the supercell's settings. These values leave out spin–orbit coupling, which narrows the ground state's gap by 0.04 eV. Unless it is said below, a deep level stays put while those edges move, so its depth changes by that edge's shift.", "The defect's levels aren't settled, since at a charge of −2 a run didn't finish or didn't settle.", "The study goes on without counting those runs of the defect, so none of the numbers below is settled. The states that are counted give no level in the gap.", "At a charge of 0, one H atom nearby moves 1.3 Å, into the empty site, and then has 1 S at 1.35 Å, while one other H atom moves 1.0 Å, and 4 atoms have between them formed 1 C–H bond of 1.09 Å and 1 H–S bond of 1.35 Å.", "Formation energy, not settled: 0.42 eV with the Fermi level in mid-gap (0.42 eV at the valence-band top and 0.42 eV at the conduction-band bottom), with a chemical potential, counted from the element at 0 K, of 0.00 eV for C, in equilibrium with elemental C, I₂ gas at 1000 K and 1 bar, solid CH₄ from the Materials Project and solid NH₄I from the Materials Project. By these energies the crystal can't form from H₂, I₂ and N₂ at 1000 K and 1 bar (−0.71 eV for H, −1.06 eV for I and −1.03 eV for N), so, of the growths that its competing phases allow, the one that needs the least of those gases is taken, whether or not it is the best. These energies put the crystal 224 meV per atom above its competing phases of other formulas, so it is taken as level with them, which narrows the chemical potentials' range or fixes them.", "At a charge of −2 at least one starting structure didn't settle, or rearranged the whole cell, and is left out. It didn't settle on every site, so a lower one may have been missed."], "on_the_method": {"known_error": "This sort of defect wasn't checked systematically, but donors' levels deeper than 0.1 eV were 0.4 eV from measured ones on average, and anion vacancies' 0.6 eV; formation energies were 0.5 eV off for Schottky and Frenkel pairs, nearly all in halides, and a like calculation of neutral oxygen vacancies was 0.8 eV off."}}, "run_times": {"this_property": ["Our DFT code, r²SCAN single point, 2 runs (56 atoms): 11 s (18 k-points) and 24 s (60 k-points) on 16 vCPUs (AMD EPYC).", "Our DFT code, r²SCAN single point with band energies, 3 runs (56 atoms): from 30 s (18 k-points, bands at 64 k-points) to 48 s (32 k-points, bands at 4 k-points) on 16 vCPUs, summing to 1.8 min.", "Our DFT code, HSE06 single point with band energies (56 atoms, 18 k-points, bands at 3 k-points): 7.6 min on 32 vCPUs (Intel Xeon).", "Our DFT code, r²SCAN DFPT Γ-point phonons, permittivity and Born charges with their ground state (56 atoms, 24 k-points, further k-points of its own for the field's response): 13 min on 16 vCPUs (Intel Xeon).", "pydefect, finite-size charge corrections, 12 runs: 2 to 5 s each on 4 vCPUs, summing to 41 s.", "Its runs, timed or not, include those on the perfect crystal, and any on an element, but not those behind its hull of competing phases."]}}